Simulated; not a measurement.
{"what": "the Cl 2p, Si 2p, In 3d and O 1s XPS lines at a defect", "defect": "a vacancy of O", "passivant": "Cl", "place": "0.4 Å into the amorphous SiO₂ from interface 1, amorphous InGaZnO₄ under amorphous SiO₂", "stack": "amorphous SiO₂ on amorphous InGaZnO₄ (model 2)", "series": ["XPS lines: the passivants of one O vacancy (at O241, a vacancy of O) in a stack of amorphous SiO₂ on amorphous InGaZnO₄ (model 2), by the passivant"], "model": "The clean cell has 245 atoms and is 11.0 × 11.0 Å in the plane. It repeats 14 Å of amorphous InGaZnO₄ and 13 Å of amorphous SiO₂, with no vacuum. The periodic stack has 14 Å of amorphous InGaZnO₄ and 13 Å of amorphous SiO₂, with two abrupt interfaces and no hydrogen. Both glasses were melted and quenched together, with walls to keep their cations from mixing, on the learned potential NEP89, and then annealed on the learned potential PET-MAD, while a restraint kept the layers from polarising along the normal. This one was chosen from 8 that r²SCAN relaxed, by their energies, gaps, built-in fields and odd coordinations. r²SCAN aged it by keeping whichever of 280 local disturbances lowered it, and relaxed its atoms and its period at a fixed area. It is one model of many possible local structures.", "method": "XPS binding energies by ΔSCF in VASP 6.6.1, with plane waves to 420 eV and PAW potentials, in the screened hybrid HSE06, the meta-GGA r²SCAN and the GGA PBEsol, each self-consistent. A binding energy is the total energy with one core electron taken from one atom, less the ground state's, with the atoms held. The valence electrons relax about the hole. The hole is spherical and has no spin, and the other core electrons are frozen, so there are no multiplets, spin–orbit splittings, satellites or widths. The structures were relaxed beforehand in our DFT code's HSE06. The runs have the one k-point (¼, ¼, ¼). The electron leaves the cell, and the hole's periodic images are removed by this study's own solution of Komsa and Pasquarello's model, with the layers' calculated optical permittivities. That leaves a lone hole at its nearest interface, with the thick layer on each side going on for ever, and with any layer of under 8.5 Å between them as it is. No layer has free carriers. The defect has the lowest form that a search found near its site, from starts that were built by rule or proposed by learned potentials. It's named as it was built, and its bonds show what it became. Only a few of the added and near atoms have a hole. Most near ones were picked for a bond to an added atom or for the largest change of their potential in our DFT code, so they aren't typical. Each charge has the spin that a search for lower electronic states found in our DFT code, and keeps it with the hole. Of the charges that stayed at the defect, those given are up to three that HSE06 has lowest as the Fermi level crosses the upper half of the gap of amorphous InGaZnO₄, with the one at its top, and the neutral one of a bare O vacancy. None under −4 was tried, and those over +4 only for some impurities and added protons. The defect's own images are removed by that model too, with static permittivities, and its cell is lined up with the clean stack at the far atoms. The PAW files are Cl_GW, Ga_d, In_d, O, Si_GW and Zn. VASP's warning from BRMIX comes once, as a charged cell's run starts from neutral atoms' densities, and is harmless there. Where mixing didn't settle, a run went on by direct minimisation, and any error from FEXCP is that first try's.", "known_errors": "Against measurements, this study's HSE06 values (r²SCAN's at metals) were off on average by 0.32 eV (28.4%) in 55 shifts of atoms at interfaces or defects (with the right sign in 50 of the 51 of 0.3 eV or more), 0.33 eV (12.1%) in 16 shifts between layers (with the right sign in 16 of the 16 of 0.3 eV or more) and 0.42 eV (42% of a typical shift of 1 eV) in 38 lines counted from another element's or from a metal's Fermi level. Our marks are 25% with nine right signs in ten for each of the first two groups, and 0.5 eV for the third. By those, the first misses. Without GeO₂'s values, whose miss led us to change Ge's PAW file, the first group was 0.29 eV (26.6%) off, and the first misses. 49 more measured values have no calculated one. A measured peak's assignment to a bonding is itself often inferred, and some were measured on another shell, as Ga's and Ge's 3d. Of the shifts in the first two groups, Si's 36 were 0.20 eV (10.8%) off; In's 2 were 0.20 eV (41%) off, too small; O's 12 were 0.50 eV (32.1%) off. As a test of the frozen core, HSE06's shifts between gas molecules were set against all-electron ΔSCF in PySCF: Cl 2p was, on average over 2 shifts, 0.04 eV (4%) too large; Si 2p was, on average over 5 shifts, 0.26 eV (12%) too large; In 3d was, in one shift, within 0.01 eV (1%); O 1s was, on average over 15 shifts, 0.02 eV (1%) off. In r²SCAN, a cell of twice the area moved six shifts in three clean stacks by up to 0.04 eV (4% of a shift of 1 eV), and a 4 × 4 mesh of k-points by up to 0.01. A shift between two layers includes this model's interface dipole. Its error can only be judged from the band offsets, which have the functional's own error too. In our DFT code's HSE06 its barrier for holes from amorphous InGaZnO₄ into amorphous SiO₂, as a mean over its interfaces, is 0.48 eV (30%) under one laboratory's measurement. Over this study's defects the size checks average 0.02, 0.03 and 0.07 eV at charges 0, ±1 and ±2 (about 9, 3 and 6% of the initial-state changes), though far-reaching forms have none. At ±3 and ±4, where few have one, the correction for the defect's images averages 0.4 eV (25%). No higher charge has one, so those are the least sure. ", "notes": ["With the defect in charge +1, 14 bonds beyond the defect's own atoms have formed or broken, so the changes include a rearrangement of the stack."], "conventions": "A shift is positive where the binding energy is higher, and counts from a layer's mean line in the clean stack: Si 2p from that of the amorphous SiO₂ and In 3d and O 1s from that of the amorphous InGaZnO₄. A mean line is that of the layer's regular inner atoms, with their mean initial state and the mean screening of up to three of them. A shift's initial-state part is that of the core's Kohn–Sham level in the ground state, and its final-state part is the rest, which comes from how the hole is screened. Each binding energy is calculated as a difference from the same line in a gas, and put on an absolute scale by the measured Cl 2p₃/₂ at 207.22 eV in HCl (as given in Jolly, Lawrence Berkeley Laboratory report LBL-2565, 1974, on an old scale that is probably about 0.2 eV low), Si 2p at 107.3 eV in SiH₄ (as given in Ozaki, arXiv:1607.05544, 2016) and O 1s at 539.9 eV in H₂O (as given in Huang, J. Chem. Theory Comput., 20, 7990, 2024). A shift uses no measured value. The valence edge of amorphous InGaZnO₄ is its bulk's, at the layer's middle in the clean stack, in each functional's own bands, and a crystal's includes spin–orbit coupling. Its distance from this cell's last filled level is our DFT code's, with r²SCAN's for PBEsol. A measurement from the Fermi level is higher by that level's height over the edge. An IAO charge is an atom's charge in our DFT code's intrinsic atomic orbitals, in HSE06, without the hole. Atoms keep their numbers in the clean stack. A depth counts from the plane that divides two layers, which an interface's own atoms can lie on either side of. Interface 1 is amorphous InGaZnO₄ under amorphous SiO₂. Interface 2 is amorphous InGaZnO₄ over amorphous SiO₂. Added atoms follow the last. A change is an atom's binding energy with the defect, less its own in the clean stack. Places in Å count from the defect's centre, with z across the layers.", "mean_lines_of_the_clean_stack": [{"line": "In 3d", "layer": "amorphous InGaZnO₄", "inner_atoms": 8, "of_which_a_hole_counts_in_the_mean": 3, "shift_eV": "the zero", "In 3d binding energy from the valence edge of amorphous InGaZnO₄, less that of gaseous InCl₃ from the vacuum, eV": {"HSE06": -10.94, "r²SCAN": -10.19, "PBEsol": -9.98}, "standard_deviation_of_their_initial_state_shifts_in_PBEsol_eV": 0.25, "slope_of_the_layer's_initial_state_shifts_along_z_in_PBEsol_eV_per_nm": -0.07, "part of the line that is screening by the other layers, in the continuum model, eV": 0.05}, {"line": "O 1s", "layer": "amorphous InGaZnO₄", "inner_atoms": 46, "of_which_a_hole_counts_in_the_mean": 3, "shift_eV": "the zero", "O 1s binding energy from the valence edge of amorphous InGaZnO₄, eV": {"HSE06": 527.93, "r²SCAN": 528.75, "PBEsol": 529.07}, "standard_deviation_of_their_initial_state_shifts_in_PBEsol_eV": 0.33, "slope_of_the_layer's_initial_state_shifts_along_z_in_PBEsol_eV_per_nm": -0.07, "part of the line that is screening by the other layers, in the continuum model, eV": 0.04}, {"line": "Si 2p", "layer": "amorphous SiO₂", "inner_atoms": 18, "of_which_a_hole_counts_in_the_mean": 3, "shift_eV": "the zero", "Si 2p binding energy from the valence edge of amorphous InGaZnO₄, eV": {"HSE06": 100.71, "r²SCAN": 101.47, "PBEsol": 101.47}, "standard_deviation_of_their_initial_state_shifts_in_PBEsol_eV": 0.28, "slope_of_the_layer's_initial_state_shifts_along_z_in_PBEsol_eV_per_nm": -0.48, "part of the line that is screening by the other layers, in the continuum model, eV": -0.09}, {"line": "O 1s", "layer": "amorphous SiO₂", "inner_atoms": 34, "of_which_a_hole_counts_in_the_mean": 3, "shift_eV": {"HSE06": 1.82, "r²SCAN": 1.83, "PBEsol": 1.73}, "O 1s binding energy from the valence edge of amorphous InGaZnO₄, eV": {"HSE06": 529.75, "r²SCAN": 530.58, "PBEsol": 530.8}, "standard_deviation_of_their_initial_state_shifts_in_PBEsol_eV": 0.21, "slope_of_the_layer's_initial_state_shifts_along_z_in_PBEsol_eV_per_nm": -0.48, "part of the line that is screening by the other layers, in the continuum model, eV": -0.09}], "the_same_atoms_in_the_clean_stack": [{"atom": "Si144", "place": "1.7 Å into the amorphous SiO₂ from interface 1", "bonds_angstrom": {"O243": 1.591, "O195": 1.619, "O184": 1.619, "O241": 1.646}, "iao_charge": 1.8, "Si 2p shift, eV": {"HSE06": 0.17, "r²SCAN": 0.15, "PBEsol": 0.1}, "parts_of_PBEsol's_shift_eV": {"initial_state": 0.32, "final_state": -0.22}}, {"atom": "In33", "place": "1.3 Å into the amorphous InGaZnO₄ from interface 1", "bonds_angstrom": {"O106": 2.097, "O122": 2.111, "O79": 2.151, "O241": 2.169, "O78": 2.19, "O186": 2.351}, "iao_charge": 1.25, "In 3d shift, eV": {"HSE06": 0.2, "r²SCAN": 0.19, "PBEsol": 0.19}, "parts_of_PBEsol's_shift_eV": {"initial_state": -0.03, "final_state": 0.22}}, {"atom": "O207", "place": "2.1 Å into the amorphous SiO₂ from interface 1", "bonds_angstrom": {"Si153": 1.669, "Si168": 1.726, "In28": 2.22}, "bond_angles_degrees": [111, 120, 128], "iao_charge": -0.87, "O 1s shift, eV": {"HSE06": 2.83, "r²SCAN": 2.8, "PBEsol": 2.62}, "parts_of_PBEsol's_shift_eV": {"initial_state": 1.39, "final_state": 1.23}}], "with_the_defect": [{"charge": "+1", "net_spin_moment_mu_B": 0, "Fermi levels at which our DFT code's HSE06 has it lowest of the charges that stayed at the defect, in eV over the valence edge of amorphous InGaZnO₄ where that layer comes nearest, in a gap of 2.62 eV": [0.0, 2.62], "place": "0.4 Å into the amorphous SiO₂ from interface 1", "new_bonds_angstrom": {"In28–O76": 2.21, "In28–O134": 2.16, "In28–O204": 2.24, "In28–O233": 2.3, "In33–Cl246": 2.55, "In36–O192": 2.11, "Zn56–O77": 2.11, "Zn59–O89": 2.12, "Zn59–O131": 2.05, "Si144–Cl246": 2.12}, "broken_bonds_angstrom": {"In28–O113": 3.5, "In28–O207": 3.62, "In34–O192": 3.4, "Zn56–O233": 3.36, "Zn59–O86": 3.09, "Zn59–O109": 2.79}, "atoms_with_a_hole": [{"atom": "Cl246", "which": "added", "place": "0.4 Å into the amorphous SiO₂ from interface 1", "bonds_angstrom": {"Si144": 2.116, "In33": 2.553}, "bond_angles_degrees": [107], "iao_charge": -0.17, "Cl 2p₃/₂ binding energy from the valence edge of amorphous InGaZnO₄, eV": {"HSE06": 198.4, "r²SCAN": 199.14, "PBEsol": 199.18}}, {"atom": "Si144", "which": "bonded to the added Cl", "place": "1.8 Å into the amorphous SiO₂ from interface 1", "bonds_angstrom": {"O243": 1.589, "O195": 1.59, "O184": 1.593, "Cl246": 2.116}, "iao_charge": 1.71, "Si 2p shift, eV": {"HSE06": 1.02, "r²SCAN": 0.95, "PBEsol": 0.85}, "parts_of_PBEsol's_shift_eV": {"initial_state": 1.19, "final_state": -0.34}, "change_eV": {"HSE06": 0.85, "r²SCAN": 0.8, "PBEsol": 0.75}, "parts_of_PBEsol's_change_eV": {"initial_state": 0.87, "final_state": -0.12}}, {"atom": "In33", "which": "bonded to the added Cl", "place": "1.4 Å into the amorphous InGaZnO₄ from interface 1", "bonds_angstrom": {"O106": 2.046, "O122": 2.089, "O79": 2.124, "O78": 2.138, "Cl246": 2.553}, "iao_charge": 1.2, "In 3d shift, eV": {"HSE06": 0.83, "r²SCAN": 0.79, "PBEsol": 0.73}, "parts_of_PBEsol's_shift_eV": {"initial_state": 0.63, "final_state": 0.1}, "change_eV": {"HSE06": 0.63, "r²SCAN": 0.6, "PBEsol": 0.54}, "parts_of_PBEsol's_change_eV": {"initial_state": 0.66, "final_state": -0.12}}, {"atom": "O207", "which": "2.9 Å from the defect's centre", "place": "2.4 Å into the amorphous SiO₂ from interface 1", "bonds_angstrom": {"Si153": 1.607, "Si168": 1.62}, "bond_angles_degrees": [142], "iao_charge": -0.92, "O 1s shift, eV": {"HSE06": 2.32, "r²SCAN": 2.31, "PBEsol": 2.16}, "parts_of_PBEsol's_shift_eV": {"initial_state": 0.48, "final_state": 1.68}, "change_eV": {"HSE06": -0.51, "r²SCAN": -0.49, "PBEsol": -0.47}, "parts_of_PBEsol's_change_eV": {"initial_state": -0.91, "final_state": 0.44}}], "near_atoms_angstrom": {"Cl246": [0.0, 0.0, 0.0], "Si144": [0.03, 1.5, 1.49], "In33": [1.76, 0.63, -1.74], "O195": [-0.1, 0.64, 2.82], "O207": [-1.27, -1.61, 2.07], "O184": [-1.28, 2.37, 1.21], "O243": [1.37, 2.33, 1.27], "O106": [1.08, -1.02, -2.75], "O78": [0.32, 2.01, -2.53], "O186": [2.94, -1.32, -0.58], "O113": [-2.23, 0.06, -2.43], "Si153": [-0.32, -0.93, 3.17], "O180": [-3.24, 0.72, 0.76], "Zn44": [1.8, -2.44, -1.7], "O79": [3.16, 1.62, -0.49], "O185": [1.15, -1.56, 3.14], "Zn58": [-3.27, 1.28, -1.22]}, "PBEsol's initial-state changes of the near atoms' lines, with no hole, eV": {"Si144 2p": 0.87, "In33 3d": 0.66, "O195 1s": 0.37, "O207 1s": -0.91, "O184 1s": 0.56, "O243 1s": 0.79, "O106 1s": 0.35, "O78 1s": 0.43, "O186 1s": 0.13, "O113 1s": -0.27, "Si153 2p": -0.05, "O180 1s": 0.29, "Zn44 2p": 0.25, "O79 1s": 0.74, "O185 1s": 0.1, "Zn58 2p": 0.37}}], "agreement_of_the_functionals_on_the_changes": {"margin": 0.1, "all methods": {"on_each_atom's_sign": {"agree": 3, "disagree": 0}, "on_each_pair's_order": {"agree": 3, "disagree": 0}}, "r²SCAN against HSE06": {"on_each_atom's_sign": {"agree": 3, "disagree": 0}, "on_each_pair's_order": {"agree": 3, "disagree": 0}, "mean_difference": -0.02, "mean_absolute_difference_as_percent_of_the_mean_size": 5.0, "mean_absolute_difference_in_changes_between_atoms_as_percent_of_their_mean_size": 5.1}, "PBEsol against HSE06": {"on_each_atom's_sign": {"agree": 3, "disagree": 0}, "on_each_pair's_order": {"agree": 3, "disagree": 0}, "mean_difference": -0.05, "mean_absolute_difference_as_percent_of_the_mean_size": 11.6, "mean_absolute_difference_in_changes_between_atoms_as_percent_of_their_mean_size": 10.3}}, "median minutes for one hole on 32 CPUs, with each functional starting from the last one's orbitals": {"PBEsol": 7.1, "r²SCAN": 6.8, "HSE06": 73.6}, "run_times": ["single points of the ground state in VASP, in PBEsol, then r²SCAN, then HSE06, 2 runs (245 atoms): 4,567 to 5,885 s each on 32 vCPUs (AMD EPYC).", "single points with a core hole in VASP, in PBEsol, then r²SCAN, then HSE06, 19 runs (245 atoms): 3,062 to 6,563 s each on 32 vCPUs (AMD EPYC, Intel Xeon)."]}